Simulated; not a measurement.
{"fragment": "CH3NCH", "formula": "C2H4N", "face": "TiN(100)", "about": "Part of a network of reactions for the thermal atomic layer deposition of TiN on itself. The slab was cut from the crystal at rev-vdW-DF2's lattice (a = 4.230 Å), and is 6.4 Å thick, with its lowest 50% of atoms held and N and Ti outermost. In rev-vdW-DF2 it had the lowest surface energy of 6 endings with the film's own formula, of 6 low-index faces that aren't polar, each in its smallest cell. In rev-vdW-DF2's tests of this slab with Cl, CO and an adatom, a finer k-mesh than the energies' moved an energy of adsorption by up to 0.03 eV (1.4%), a wider cell (where the site was the same) by 0.010 eV (0.5%), and more held layers by 0.12 eV (6.2%), where the percentages are of those energies' mean size. Its low work function can bring the program's warning of density in the vacuum, but 7.5 Å more vacuum moved the energies of NH₃, NH₂ and Br by under 0.001 eV (0.1% of their binding). Vibrations are taken on a rigid slab, so by the reduced mass the stretch of a bond to one of its N, other than H's, can be a quarter or more too low.", "method": "Plane-wave PAW DFT. rev-vdW-DF2 made the structures and vibrations, from starts that learned potentials proposed, and r²SCAN+rVV10, optB88-vdW and RPBE are single points on those structures. optB88-vdW is close kin to rev-vdW-DF2, so their agreement shows little, and RPBE has no dispersion, so it binds large fragments too weakly. A star marks what is adsorbed. Each fragment is alone in its cell on a clean face, where a film that grows is crowded and rough. Energies are electronic, with no zero-point energy unless they say so. The slab is Ti48N48, with its lowest 48 atoms held, in a cell of 1.07 nm² by 25 Å, with a dipole correction. Its k-mesh is 2×2 shifted for structures and 3×3 for energies, which are extrapolated from a Gaussian smearing of 0.2 eV. Each energy had a search for lower electronic states. rev-vdW-DF2's also tested for a magnet, and the other methods have spin only where it found one. Free molecules and solids were relaxed in rev-vdW-DF2 too, in cells and meshes of their own, and each method has one cutoff for them and the slab. Atoms count as bonded within 1.22 times the sum of their covalent radii plus 0.1 Å, and hollows of different stacking aren't told apart. Wavenumbers are with the slab held still, so by the reduced mass the stretch of a bond to one of its atoms is too low, by up to about half where that atom is much the lighter.", "search": "The learned potential PET-MAD relaxed 112 starts, which were made by docking it at random sites. It then tried 64 changes to the lowest. Another learned potential relaxed 144 more starts. DFT relaxed 4 of the proposed structures.", "known_errors": ["Against 9 binding energies of H, O and small molecules on Ru, Rh and Ir, derived from measurements, the mean absolute error was 0.33 eV (29% of the mean size) in rev-vdW-DF2, 0.49 (43%) in r²SCAN+rVV10, 0.33 (29%) in optB88-vdW and 0.29 (25%) in RPBE. In rev-vdW-DF2, all of them were too strong. RPBE's error is mostly that of NH₃ and two alkanes, which it binds too weakly or not at all. In rev-vdW-DF2, 7 differences between them of over 0.2 eV (0.61 on average) were 25% off, and 100% had the right sign. So rev-vdW-DF2 missed our pass mark (0.2 eV and 25%, with differences under 50% off and 85% right in sign). Trends between faces are barely tested. No measured case had a halogen, a precursor or a large ligand, or was on Mo or a compound.", "A random 75 early fragments were searched again, about three times as hard and from another seed. In rev-vdW-DF2 that found a state over 0.1 eV lower (3% of a mean formation energy) in 6 of them, by at most 0.8 eV. The larger ones among them had had about 50 to 65 starts on PET-MAD, where later ones have 112."], "formation_energy_eV": {"reaction": "2 CH4(g) + NH3(g) → CH3NCH* + 3.5 H2(g)", "rev-vdW-DF2": 2.51, "r²SCAN+rVV10": 2.72, "optB88-vdW": 2.33, "RPBE": 3.39, "range": "1.06 eV, 39% of their mean size (0.39 eV without RPBE)", "signs": "agree"}, "in_rev-vdW-DF2": {"bonded": "C to 1 Ti; N to 1 Ti", "bonds_to_the_slab_Å": {"C1–Ti(s)": [2.24], "N3–Ti(s)": [2.22]}, "own_bonds_Å": {"C1–H2": 1.12, "C1–N3": 1.3, "N3–C4": 1.46, "C4–H5": 1.1, "C4–H6": 1.1, "C4–H7": 1.1}, "bader_charge_e": -0.61, "bader_charges_e": {"C1": 0.29, "H2": -0.02, "N3": -1.21, "C4": 0.32, "H5": -0.0, "H6": 0.01, "H7": 0.01}, "work_function_eV": {"clean": 3.17, "with_it": 3.16}, "d_band_centre_of_the_bonded_atoms_when_clean_eV": 0.79, "largest_move_of_a_slab_atom_Å": 0.19, "wavenumbers_cm-1": "78 127 158 221 231 309 322 592 819 949 1090 1097 1243 1368 1421 1434 1502 2785 2902 2969 2974", "poses_and_their_eV_above_it_on_the_structures_mesh": [["C to 1 Ti; N to 1 Ti", 0.0], ["C to 1 N and 1 Ti; N to 1 Ti", 0.39]], "structure_Å": "C1 0.00 0.00 2.09; H2 -0.25 -0.38 3.11; N3 0.72 1.08 2.07; C4 1.16 1.75 3.29; H5 0.81 1.22 4.19; H6 2.26 1.80 3.31; H7 0.79 2.79 3.30; Ti(s) -0.50 -0.75 0.04; Ti(s) 1.14 1.72 -0.01"}, "run_times": ["a search for a fragment's poses with the learned potential PET-MAD (103 atoms): 390 s on 16 vCPUs (AMD EPYC).", "relaxations with a learned potential, and not DFT (103 atoms): 22 s on one shared H100.", "rev-vdW-DF2 relaxation of a slab, 5 runs (96 to 103 atoms): 72 to 333 s each on 16 vCPUs (AMD EPYC, Intel Xeon).", "rev-vdW-DF2 single point on a slab, with a search for lower electronic states, 3 runs (96 to 103 atoms): 53 to 339 s each on 16 vCPUs (AMD EPYC, Intel Xeon).", "r²SCAN+rVV10 single point on a slab, with a search for lower electronic states, 2 runs (96 to 103 atoms): 141 to 479 s each on 16 vCPUs (AMD EPYC, Intel Xeon).", "optB88-vdW single point on a slab, with a search for lower electronic states, 2 runs (96 to 103 atoms): 53 to 69 s each on 16 vCPUs (AMD EPYC).", "RPBE single point on a slab, with a search for lower electronic states, 2 runs (96 to 103 atoms): 44 to 125 s each on 16 vCPUs (AMD EPYC, Intel Xeon).", "rev-vdW-DF2 force constants of an adsorbate by finite differences in the DFT code, 2 runs (103 atoms): 263 to 572 s each on 16 vCPUs (AMD EPYC, Intel Xeon)."]}